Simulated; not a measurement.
{"material": "amorphous Y₀.₆Si₀.₄O₁.₇ on 4H-SiC", "family": "amorphous insulators on GaN and silicon carbide", "design": {"channel": "4H-SiC", "host": "Y", "guest": "Si", "share": 0.4, "nitrogen": 0}, "what": "one periodic stack of amorphous Y₀.₆Si₀.₄O₁.₇ and 4H-SiC(0001), with two interfaces", "formula": "Y22C120H24O75Si135", "method": "Quenched from the melt with the learned potential PET-MAD, and partly relaxed in r²SCAN with the channel's inner planes held. The barriers use this stack's line-up, HSE06 edges for the channel, and dielectric-dependent PBE0 edges for the vibrating glass. The channel is two mirrored halves, whose backs are capped with hydrogen and face each other across a gap.", "check_against_measurements": {"summary": "Barriers for holes were compared with 18 photoemission values from three groups, mostly of simple oxides on GaN. A change of insulator within one group's values was 0.63 eV off, against 1.03 eV for predicting no change, but among the metal oxides alone it was hardly better than predicting no change. Barriers for electrons failed the same check (1.6 eV off, no better than no change), and oxynitrides, the interface's own dipole and the other properties are unchecked.", "properties": {"barrier for holes": {"bar": "missed, with an error in a change of 0.63 eV, where 0.5 was allowed and predicting no change gives 1.03", "least_change_taken_as_resolved": "0.65 eV"}}, "failed": {"barrier for electrons": "an error in a change of 1.63 eV, against a bar of 0.50 and 1.60 for predicting no change"}}, "known_limit": "Against 12 measured cases on GaN and SiC, ten of this method's conduction edges were within about 0.8 eV, as often high as low. MgO's was about 3 eV too low, and that of an oxide of Al and Ti 1.5 eV too high. So a change in the barrier for electrons between insulators was no better than predicting none.", "caveats": ["By our own rule, a cell is partly crystallised if its cations' strongest Bragg peak is over half a perfect crystal's. Glassy ones have 0.15 to 0.4 of it, and some lie between.", "The hybrid's gaps of these glasses can miss those of real films by about 2 eV either way. Silica's is 9.9 eV against a measured 8.9 (Afanas'ev and Stesmans, 2000), and MgO's barriers on GaN are 2.3 eV for holes and 0.1 for electrons, against a measured 1.2 and 2.8 (Supardan and colleagues, 2019)."], "quench_ps": 13.8, "partly_crystallised": false, "strongest_bragg_peak_of_the_cations": 0.213, "barriers_ev": {"electrons": 1.002, "holes": 2.767}, "r2scan_gap_at_one_k_point_ev": 2.862, "largest_force_left_ev_angstrom": 0.074, "structure_from_learned_potential": {"lattice_angstrom": [[9.228, 5.328, 0.0], [-9.228, 5.328, 0.0], [0.0, 0.0, 45.512]], "sites_fractional": [["Si", 0.0052, 0.503, 0.6039], ["Si", 0.1722, 0.8391, 0.6016], ["Si", 0.0014, 0.0038, 0.6027], ["Si", 0.1734, 0.3368, 0.6026], ["Si", 0.3327, 0.6676, 0.6002], ["Si", 0.3372, 0.1671, 0.6022], ["Si", 0.505, 0.5038, 0.604], ["Si", 0.6653, 0.8353, 0.6002], ["Si", 0.5027, 0.0034, 0.6003], ["Si", 0.6721, 0.34, 0.6036], ["Si", 0.8408, 0.6739, 0.6007], ["Si", 0.8348, 0.171, 0.603], ["C", 0.1672, 0.6681, 0.5881], ["C", 0.3378, 0.0028, 0.5874], ["C", 0.1693, 0.1687, 0.5887], ["C", 0.3387, 0.5031, 0.5887], ["C", 0.5001, 0.8351, 0.5868], ["C", 0.5047, 0.338, 0.5893], ["C", 0.6692, 0.6696, 0.5886], ["C", 0.8332, 0.0027, 0.5889], ["C", 0.6691, 0.1718, 0.5889], ["C", 0.8385, 0.5034, 0.5891], ["C", 0.0055, 0.8402, 0.5877], ["C", 0.0038, 0.3358, 0.5894], ["Si", 0.1661, 0.6663, 0.5468], ["Si", 0.3339, 0.0005, 0.5464], ["Si", 0.1668, 0.1667, 0.5471], ["Si", 0.3343, 0.5001, 0.5469], ["Si", 0.4997, 0.8335, 0.5459], ["Si", 0.5011, 0.3344, 0.5474], ["Si", 0.6666, 0.6667, 0.5468], ["Si", 0.8335, 0.0006, 0.5469], ["Si", 0.667, 0.1681, 0.547], ["Si", 0.8342, 0.5001, 0.5472], ["Si", 0.0012, 0.8349, 0.5466], ["Si", 0.0006, 0.3339, 0.5474], ["C", 0.1667, 0.5, 0.5331], ["C", 0.3333, 0.8333, 0.5331], ["C", 0.1667, 1.0, 0.5331], ["C", 0.3333, 0.3333, 0.5331], ["C", 0.5, 0.6667, 0.5331], ["C", 0.5, 0.1667, 0.5331], ["C", 0.6667, 0.5, 0.5331], ["C", 0.8333, 0.8333, 0.5331], ["C", 0.6667, 1.0, 0.5331], ["C", 0.8333, 0.3333, 0.5331], ["C", 0.0, 0.6667, 0.5331], ["C", 0.0, 0.1667, 0.5331], ["Si", 0.1667, 0.5, 0.4915], ["Si", 0.3333, 0.8333, 0.4915], ["Si", 0.1667, 1.0, 0.4915], ["Si", 0.3333, 0.3333, 0.4915], ["Si", 0.5, 0.6667, 0.4915], ["Si", 0.5, 0.1667, 0.4915], ["Si", 0.6667, 0.5, 0.4915], ["Si", 0.8333, 0.8333, 0.4915], ["Si", 0.6667, 1.0, 0.4915], ["Si", 0.8333, 0.3333, 0.4915], ["Si", 0.0, 0.6667, 0.4915], ["Si", 0.0, 0.1667, 0.4915], ["C", 0.1667, 0.6667, 0.4776], ["C", 0.3333, 0.0, 0.4776], ["C", 0.1667, 0.1667, 0.4776], ["C", 0.3333, 0.5, 0.4776], ["C", 0.5, 0.8333, 0.4776], ["C", 0.5, 0.3333, 0.4776], ["C", 0.6667, 0.6667, 0.4776], ["C", 0.8333, 0.0, 0.4776], ["C", 0.6667, 0.1667, 0.4776], ["C", 0.8333, 0.5, 0.4776], ["C", 0.0, 0.8333, 0.4776], ["C", 0.0, 0.3333, 0.4776], ["Si", 0.1667, 0.6667, 0.4361], ["Si", 0.3333, 0.0, 0.4361], ["Si", 0.1667, 0.1667, 0.4361], ["Si", 0.3333, 0.5, 0.4361], ["Si", 0.5, 0.8333, 0.4361], ["Si", 0.5, 0.3333, 0.4361], ["Si", 0.6667, 0.6667, 0.4361], ["Si", 0.8333, 0.0, 0.4361], ["Si", 0.6667, 0.1667, 0.4361], ["Si", 0.8333, 0.5, 0.4361], ["Si", 0.0, 0.8333, 0.4361], ["Si", 0.0, 0.3333, 0.4361], ["C", 1.0, 0.5, 0.4224], ["C", 0.1667, 0.8333, 0.4224], ["C", 0.0, 0.0, 0.4224], ["C", 0.1667, 0.3333, 0.4224], ["C", 0.3333, 0.6667, 0.4224], ["C", 0.3333, 0.1667, 0.4224], ["C", 0.5, 0.5, 0.4224], ["C", 0.6667, 0.8333, 0.4224], ["C", 0.5, 1.0, 0.4224], ["C", 0.6667, 0.3333, 0.4224], ["C", 0.8333, 0.6667, 0.4224], ["C", 0.8333, 0.1667, 0.4224], ["Si", 1.0, 0.5, 0.3808], ["Si", 0.1667, 0.8333, 0.3808], ["Si", 0.0, 0.0, 0.3808], ["Si", 0.1667, 0.3333, 0.3808], ["Si", 0.3333, 0.6667, 0.3808], ["Si", 0.3333, 0.1667, 0.3808], ["Si", 0.5, 0.5, 0.3808], ["Si", 0.6667, 0.8333, 0.3808], ["Si", 0.5, 1.0, 0.3808], ["Si", 0.6667, 0.3333, 0.3808], ["Si", 0.8333, 0.6667, 0.3808], ["Si", 0.8333, 0.1667, 0.3808], ["C", 0.1667, 0.6667, 0.367], ["C", 0.3333, 0.0, 0.367], ["C", 0.1667, 0.1667, 0.367], ["C", 0.3333, 0.5, 0.367], ["C", 0.5, 0.8333, 0.367], ["C", 0.5, 0.3333, 0.367], ["C", 0.6667, 0.6667, 0.367], ["C", 0.8333, 0.0, 0.367], ["C", 0.6667, 0.1667, 0.367], ["C", 0.8333, 0.5, 0.367], ["C", 0.0, 0.8333, 0.367], ["C", 0.0, 0.3333, 0.367], ["H", 0.1667, 0.6667, 0.3435], ["H", 0.3333, 0.0, 0.3435], ["H", 0.1667, 0.1667, 0.3435], ["H", 0.3333, 0.5, 0.3435], ["H", 0.5, 0.8333, 0.3435], ["H", 0.5, 0.3333, 0.3435], ["H", 0.6667, 0.6667, 0.3435], ["H", 0.8333, 0.0, 0.3435], ["H", 0.6667, 0.1667, 0.3435], ["H", 0.8333, 0.5, 0.3435], ["H", 0.0, 0.8333, 0.3435], ["H", 0.0, 0.3333, 0.3435], ["Si", 0.9954, 0.4993, 0.9983], ["Si", 0.1685, 0.8407, 0.9996], ["Si", 0.0012, 0.9972, 0.0005], ["Si", 0.1555, 0.3279, 0.0007], ["Si", 0.3305, 0.6608, 0.999], ["Si", 0.337, 0.1709, 0.0007], ["Si", 0.5014, 0.501, 0.9993], ["Si", 0.6705, 0.8347, 0.9995], ["Si", 0.4973, 0.9981, 0.9992], ["Si", 0.6648, 0.3347, 0.0002], ["Si", 0.8348, 0.6677, 0.9999], ["Si", 0.8252, 0.1606, 0.9998], ["C", 0.1656, 0.6685, 0.0119], ["C", 0.3351, 0.0023, 0.014], ["C", 0.166, 0.1654, 0.0137], ["C", 0.3298, 0.4951, 0.0131], ["C", 0.5, 0.8316, 0.0125], ["C", 0.5008, 0.3363, 0.0145], ["C", 0.6667, 0.668, 0.0133], ["C", 0.835, 0.0004, 0.0135], ["C", 0.6628, 0.1648, 0.0133], ["C", 0.832, 0.5001, 0.0138], ["C", 0.0008, 0.8331, 0.0144], ["C", 0.9913, 0.3305, 0.0136], ["Si", 0.1662, 0.667, 0.0544], ["Si", 0.3338, 0.0003, 0.0554], ["Si", 0.1667, 0.1665, 0.0553], ["Si", 0.3329, 0.4991, 0.0549], ["Si", 0.4999, 0.8329, 0.0547], ["Si", 0.5002, 0.3342, 0.0555], ["Si", 0.6664, 0.6668, 0.055], ["Si", 0.8338, 0.0002, 0.0553], ["Si", 0.6661, 0.1665, 0.0551], ["Si", 0.8333, 0.5, 0.0551], ["Si", 0.0003, 0.8331, 0.0555], ["Si", 0.9979, 0.3328, 0.0552], ["C", 0.1667, 0.5, 0.069], ["C", 0.3333, 0.8333, 0.069], ["C", 0.1667, 1.0, 0.069], ["C", 0.3333, 0.3333, 0.069], ["C", 0.5, 0.6667, 0.069], ["C", 0.5, 0.1667, 0.069], ["C", 0.6667, 0.5, 0.069], ["C", 0.8333, 0.8333, 0.069], ["C", 0.6667, 1.0, 0.069], ["C", 0.8333, 0.3333, 0.069], ["C", 0.0, 0.6667, 0.069], ["C", 0.0, 0.1667, 0.069], ["Si", 0.1667, 0.5, 0.1106], ["Si", 0.3333, 0.8333, 0.1106], ["Si", 0.1667, 1.0, 0.1106], ["Si", 0.3333, 0.3333, 0.1106], ["Si", 0.5, 0.6667, 0.1106], ["Si", 0.5, 0.1667, 0.1106], ["Si", 0.6667, 0.5, 0.1106], ["Si", 0.8333, 0.8333, 0.1106], ["Si", 0.6667, 1.0, 0.1106], ["Si", 0.8333, 0.3333, 0.1106], ["Si", 0.0, 0.6667, 0.1106], ["Si", 0.0, 0.1667, 0.1106], ["C", 0.1667, 0.6667, 0.1245], ["C", 0.3333, 0.0, 0.1245], ["C", 0.1667, 0.1667, 0.1245], ["C", 0.3333, 0.5, 0.1245], ["C", 0.5, 0.8333, 0.1245], ["C", 0.5, 0.3333, 0.1245], ["C", 0.6667, 0.6667, 0.1245], ["C", 0.8333, 0.0, 0.1245], ["C", 0.6667, 0.1667, 0.1245], ["C", 0.8333, 0.5, 0.1245], ["C", 0.0, 0.8333, 0.1245], ["C", 0.0, 0.3333, 0.1245], ["Si", 0.1667, 0.6667, 0.166], ["Si", 0.3333, 0.0, 0.166], ["Si", 0.1667, 0.1667, 0.166], ["Si", 0.3333, 0.5, 0.166], ["Si", 0.5, 0.8333, 0.166], ["Si", 0.5, 0.3333, 0.166], ["Si", 0.6667, 0.6667, 0.166], ["Si", 0.8333, 0.0, 0.166], ["Si", 0.6667, 0.1667, 0.166], ["Si", 0.8333, 0.5, 0.166], ["Si", 0.0, 0.8333, 0.166], ["Si", 0.0, 0.3333, 0.166], ["C", 1.0, 0.5, 0.1797], ["C", 0.1667, 0.8333, 0.1797], ["C", 0.0, 0.0, 0.1797], ["C", 0.1667, 0.3333, 0.1797], ["C", 0.3333, 0.6667, 0.1797], ["C", 0.3333, 0.1667, 0.1797], ["C", 0.5, 0.5, 0.1797], ["C", 0.6667, 0.8333, 0.1797], ["C", 0.5, 1.0, 0.1797], ["C", 0.6667, 0.3333, 0.1797], ["C", 0.8333, 0.6667, 0.1797], ["C", 0.8333, 0.1667, 0.1797], ["Si", 1.0, 0.5, 0.2213], ["Si", 0.1667, 0.8333, 0.2213], ["Si", 0.0, 0.0, 0.2213], ["Si", 0.1667, 0.3333, 0.2213], ["Si", 0.3333, 0.6667, 0.2213], ["Si", 0.3333, 0.1667, 0.2213], ["Si", 0.5, 0.5, 0.2213], ["Si", 0.6667, 0.8333, 0.2213], ["Si", 0.5, 1.0, 0.2213], ["Si", 0.6667, 0.3333, 0.2213], ["Si", 0.8333, 0.6667, 0.2213], ["Si", 0.8333, 0.1667, 0.2213], ["C", 0.1667, 0.6667, 0.2351], ["C", 0.3333, 0.0, 0.2351], ["C", 0.1667, 0.1667, 0.2351], ["C", 0.3333, 0.5, 0.2351], ["C", 0.5, 0.8333, 0.2351], ["C", 0.5, 0.3333, 0.2351], ["C", 0.6667, 0.6667, 0.2351], ["C", 0.8333, 0.0, 0.2351], ["C", 0.6667, 0.1667, 0.2351], ["C", 0.8333, 0.5, 0.2351], ["C", 0.0, 0.8333, 0.2351], ["C", 0.0, 0.3333, 0.2351], ["H", 0.1667, 0.6667, 0.2587], ["H", 0.3333, 0.0, 0.2587], ["H", 0.1667, 0.1667, 0.2587], ["H", 0.3333, 0.5, 0.2587], ["H", 0.5, 0.8333, 0.2587], ["H", 0.5, 0.3333, 0.2587], ["H", 0.6667, 0.6667, 0.2587], ["H", 0.8333, 0.0, 0.2587], ["H", 0.6667, 0.1667, 0.2587], ["H", 0.8333, 0.5, 0.2587], ["H", 0.0, 0.8333, 0.2587], ["H", 0.0, 0.3333, 0.2587], ["O", 0.1272, 0.3124, 0.9653], ["O", 0.1658, 0.9248, 0.8648], ["Y", 0.6981, 0.5197, 0.9344], ["Si", 0.9854, 0.0227, 0.6743], ["O", 0.2082, 0.1413, 0.7895], ["O", 0.2059, 0.7081, 0.8938], ["Y", 0.9352, 0.43, 0.7478], ["Y", 0.0252, 0.3278, 0.6694], ["Y", 0.4779, 0.0056, 0.8334], ["Si", 0.5418, 0.144, 0.7609], ["Si", 0.1887, 0.8525, 0.8946], ["O", 0.2056, 0.5411, 0.8187], ["Y", 0.3022, 0.785, 0.7373], ["O", 0.6499, 0.8888, 0.7487], ["O", 0.1608, 0.3686, 0.9073], ["O", 0.6922, 0.8542, 0.963], ["O", 0.6542, 0.3331, 0.9645], ["O", 0.3853, 0.7422, 0.782], ["O", 0.4309, 0.6022, 0.8647], ["O", 0.8799, 0.0748, 0.9164], ["O", 0.1947, 0.2988, 0.8524], ["Y", 0.3069, 0.3416, 0.9381], ["O", 0.9336, 0.6763, 0.8524], ["O", 0.9592, 0.075, 0.8085], ["Si", 0.7161, 0.3884, 0.675], ["Si", 0.2829, 0.4702, 0.7286], ["Si", 0.5806, 0.7215, 0.7403], ["O", 0.2689, 0.8116, 0.824], ["O", 0.8215, 0.5508, 0.7489], ["O", 0.9697, 0.9395, 0.7612], ["O", 0.9431, 0.8609, 0.6859], ["O", 0.3431, 0.162, 0.6371], ["O", 0.3453, 0.1802, 0.9647], ["Y", 0.682, 0.0875, 0.6788], ["Y", 0.6609, 0.8009, 0.8703], ["Si", 0.4831, 0.8256, 0.6499], ["O", 0.5151, 0.5106, 0.6406], ["O", 0.345, 0.6846, 0.6369], ["O", 0.6748, 0.6873, 0.7161], ["Y", 0.7011, 0.6919, 0.6677], ["O", 0.5831, 0.0892, 0.791], ["Si", 0.763, 0.5836, 0.8605], ["O", 0.3493, 0.9713, 0.9069], ["O", 0.6345, 0.8261, 0.6375], ["O", 0.9368, 0.3549, 0.8757], ["O", 0.0549, 0.8304, 0.916], ["O", 0.5108, 0.9834, 0.637], ["O", 0.8496, 0.687, 0.636], ["Y", 0.3875, 0.8074, 0.9316], ["O", 0.9177, 0.2699, 0.7785], ["O", 0.477, 0.2541, 0.7721], ["O", 0.4089, 0.6505, 0.7276], ["Y", 0.0551, 0.1335, 0.8844], ["O", 0.4205, 0.0129, 0.7422], ["O", 0.6551, 0.6044, 0.8382], ["O", 0.1751, 0.1006, 0.9205], ["O", 0.1285, 0.1673, 0.6844], ["O", 0.7961, 0.5569, 0.6849], ["Y", 0.9273, 0.765, 0.7319], ["O", 0.8374, 0.6714, 0.9646], ["Si", 0.0106, 0.8502, 0.8475], ["O", 0.2286, 0.4204, 0.7613], ["O", 0.7988, 0.1331, 0.9623], ["O", 0.1894, 0.3478, 0.6384], ["Y", 0.3532, 0.3059, 0.6692], ["Y", 0.1865, 0.5101, 0.8688], ["Si", 0.233, 0.6875, 0.8], ["O", 0.0412, 0.8792, 0.8129], ["O", 0.5742, 0.615, 0.7667], ["O", 0.612, 0.9, 0.9145], ["Y", 0.5973, 0.4369, 0.7366], ["Y", 0.5025, 0.1708, 0.9314], ["O", 0.8309, 0.1771, 0.6387], ["O", 0.4925, 0.9952, 0.9627], ["O", 0.7357, 0.3096, 0.9123], ["O", 0.504, 0.8532, 0.6842], ["Si", 0.0416, 0.0015, 0.7923], ["O", 0.3926, 0.3961, 0.809], ["O", 0.681, 0.2581, 0.7424], ["O", 0.9133, 0.9145, 0.8616], ["O", 0.616, 0.8742, 0.8278], ["O", 0.4167, 0.1846, 0.8299], ["O", 0.4746, 0.3448, 0.9072], ["O", 0.8186, 0.3252, 0.688], ["O", 0.1418, 0.454, 0.7101], ["Y", 0.7588, 0.0347, 0.786], ["O", 0.1802, 0.878, 0.9635], ["O", 0.5584, 0.3168, 0.6907], ["O", 0.0151, 0.507, 0.6403], ["O", 0.0036, 0.983, 0.9642], ["Si", 0.3764, 0.2412, 0.8007], ["O", 0.7166, 0.4136, 0.861], ["Y", 0.1244, 0.3152, 0.8013], ["Y", 0.9614, 0.3274, 0.9321], ["Si", 0.7632, 0.2997, 0.8768], ["O", 0.9859, 0.0052, 0.6383], ["O", 0.6551, 0.1424, 0.8635], ["Si", 0.7457, 0.9865, 0.9392], ["O", 0.6846, 0.3463, 0.64], ["O", 0.1049, 0.7371, 0.713], ["O", 0.3791, 0.4063, 0.7145], ["O", 0.5089, 0.5004, 0.9629], ["O", 0.8584, 0.0564, 0.6854], ["O", 0.1185, 0.6468, 0.7726], ["O", 0.7267, 0.6364, 0.8915], ["Si", 0.108, 0.9553, 0.9422], ["Y", 0.4858, 0.6403, 0.8086], ["O", 0.9853, 0.4871, 0.9628], ["Y", 0.0308, 0.7003, 0.6669], ["Y", 0.4371, 0.3882, 0.8602], ["O", 0.3297, 0.65, 0.9635], ["O", 0.1795, 0.8428, 0.6367]]}, "structure_after_r2scan": {"lattice_angstrom": [[9.228, 5.328, 0.0], [-9.228, 5.328, 0.0], [0.0, 0.0, 45.512]], "sites_fractional": [["Si", 0.0043, 0.5017, 0.6037], ["Si", 0.1715, 0.838, 0.6018], ["Si", 0.0002, 0.0019, 0.6028], ["Si", 0.1728, 0.3357, 0.6026], ["Si", 0.3319, 0.6662, 0.6002], ["Si", 0.3364, 0.1654, 0.6026], ["Si", 0.5039, 0.5022, 0.6038], ["Si", 0.6651, 0.834, 0.5999], ["Si", 0.5018, 0.0016, 0.6004], ["Si", 0.6708, 0.3378, 0.6036], ["Si", 0.8396, 0.6723, 0.6008], ["Si", 0.8344, 0.1695, 0.603], ["C", 0.1669, 0.6672, 0.5882], ["C", 0.3372, 0.0017, 0.5876], ["C", 0.1684, 0.1672, 0.589], ["C", 0.3377, 0.5021, 0.5887], ["C", 0.4996, 0.8339, 0.5869], ["C", 0.5037, 0.3362, 0.5894], ["C", 0.6686, 0.6684, 0.5886], ["C", 0.8329, 0.0016, 0.5888], ["C", 0.6684, 0.1702, 0.5891], ["C", 0.8371, 0.5019, 0.5892], ["C", 0.0045, 0.8387, 0.5879], ["C", 0.0033, 0.3347, 0.5894], ["Si", 0.166, 0.6662, 0.5468], ["Si", 0.3339, 0.0003, 0.5466], ["Si", 0.1667, 0.1664, 0.5473], ["Si", 0.3342, 0.4999, 0.547], ["Si", 0.4995, 0.8333, 0.5459], ["Si", 0.5009, 0.3341, 0.5475], ["Si", 0.6665, 0.6664, 0.5468], ["Si", 0.8334, 0.0004, 0.5469], ["Si", 0.6668, 0.1677, 0.5471], ["Si", 0.8341, 0.4999, 0.5473], ["Si", 0.0011, 0.8348, 0.5468], ["Si", 0.0006, 0.3336, 0.5474], ["C", 0.1667, 0.5, 0.5331], ["C", 0.3333, 0.8333, 0.5331], ["C", 0.1667, 1.0, 0.5331], ["C", 0.3333, 0.3333, 0.5331], ["C", 0.5, 0.6667, 0.5331], ["C", 0.5, 0.1667, 0.5331], ["C", 0.6667, 0.5, 0.5331], ["C", 0.8333, 0.8333, 0.5331], ["C", 0.6667, 1.0, 0.5331], ["C", 0.8333, 0.3333, 0.5331], ["C", 0.0, 0.6667, 0.5331], ["C", 0.0, 0.1667, 0.5331], ["Si", 0.1667, 0.5, 0.4915], ["Si", 0.3333, 0.8333, 0.4915], ["Si", 0.1667, 1.0, 0.4915], ["Si", 0.3333, 0.3333, 0.4915], ["Si", 0.5, 0.6667, 0.4915], ["Si", 0.5, 0.1667, 0.4915], ["Si", 0.6667, 0.5, 0.4915], ["Si", 0.8333, 0.8333, 0.4915], ["Si", 0.6667, 1.0, 0.4915], ["Si", 0.8333, 0.3333, 0.4915], ["Si", 0.0, 0.6667, 0.4915], ["Si", 0.0, 0.1667, 0.4915], ["C", 0.1667, 0.6667, 0.4776], ["C", 0.3333, 0.0, 0.4776], ["C", 0.1667, 0.1667, 0.4776], ["C", 0.3333, 0.5, 0.4776], ["C", 0.5, 0.8333, 0.4776], ["C", 0.5, 0.3333, 0.4776], ["C", 0.6667, 0.6667, 0.4776], ["C", 0.8333, 0.0, 0.4776], ["C", 0.6667, 0.1667, 0.4776], ["C", 0.8333, 0.5, 0.4776], ["C", 0.0, 0.8333, 0.4776], ["C", 0.0, 0.3333, 0.4776], ["Si", 0.1667, 0.6667, 0.4361], ["Si", 0.3333, 0.0, 0.4361], ["Si", 0.1667, 0.1667, 0.4361], ["Si", 0.3333, 0.5, 0.4361], ["Si", 0.5, 0.8333, 0.4361], ["Si", 0.5, 0.3333, 0.4361], ["Si", 0.6667, 0.6667, 0.4361], ["Si", 0.8333, 0.0, 0.4361], ["Si", 0.6667, 0.1667, 0.4361], ["Si", 0.8333, 0.5, 0.4361], ["Si", 0.0, 0.8333, 0.4361], ["Si", 0.0, 0.3333, 0.4361], ["C", 1.0, 0.5, 0.4224], ["C", 0.1667, 0.8333, 0.4224], ["C", 0.0, 0.0, 0.4224], ["C", 0.1667, 0.3333, 0.4224], ["C", 0.3333, 0.6667, 0.4224], ["C", 0.3333, 0.1667, 0.4224], ["C", 0.5, 0.5, 0.4224], ["C", 0.6667, 0.8333, 0.4224], ["C", 0.5, 1.0, 0.4224], ["C", 0.6667, 0.3333, 0.4224], ["C", 0.8333, 0.6667, 0.4224], ["C", 0.8333, 0.1667, 0.4224], ["Si", 1.0, 0.5, 0.3808], ["Si", 0.1667, 0.8333, 0.3808], ["Si", 0.0, 0.0, 0.3808], ["Si", 0.1667, 0.3333, 0.3808], ["Si", 0.3333, 0.6667, 0.3808], ["Si", 0.3333, 0.1667, 0.3808], ["Si", 0.5, 0.5, 0.3808], ["Si", 0.6667, 0.8333, 0.3808], ["Si", 0.5, 1.0, 0.3808], ["Si", 0.6667, 0.3333, 0.3808], ["Si", 0.8333, 0.6667, 0.3808], ["Si", 0.8333, 0.1667, 0.3808], ["C", 0.1667, 0.6667, 0.367], ["C", 0.3333, 0.0, 0.367], ["C", 0.1667, 0.1667, 0.367], ["C", 0.3333, 0.5, 0.367], ["C", 0.5, 0.8333, 0.367], ["C", 0.5, 0.3333, 0.367], ["C", 0.6667, 0.6667, 0.367], ["C", 0.8333, 0.0, 0.367], ["C", 0.6667, 0.1667, 0.367], ["C", 0.8333, 0.5, 0.367], ["C", 0.0, 0.8333, 0.367], ["C", 0.0, 0.3333, 0.367], ["H", 0.1667, 0.6667, 0.3435], ["H", 0.3333, 0.0, 0.3435], ["H", 0.1667, 0.1667, 0.3435], ["H", 0.3333, 0.5, 0.3435], ["H", 0.5, 0.8333, 0.3435], ["H", 0.5, 0.3333, 0.3435], ["H", 0.6667, 0.6667, 0.3435], ["H", 0.8333, 0.0, 0.3435], ["H", 0.6667, 0.1667, 0.3435], ["H", 0.8333, 0.5, 0.3435], ["H", 0.0, 0.8333, 0.3435], ["H", 0.0, 0.3333, 0.3435], ["Si", 0.9932, 0.4966, 0.9983], ["Si", 0.1661, 0.8377, 0.0002], ["Si", 0.9986, 0.9942, 0.0008], ["Si", 0.154, 0.3258, 0.0008], ["Si", 0.3286, 0.6585, 0.9993], ["Si", 0.3352, 0.1682, 0.001], ["Si", 0.4995, 0.4986, 0.9994], ["Si", 0.6681, 0.8324, 0.9999], ["Si", 0.4951, 0.9949, 0.9994], ["Si", 0.6625, 0.3315, 0.0004], ["Si", 0.8325, 0.6649, 0.0], ["Si", 0.8239, 0.1583, 0.0001], ["C", 0.1637, 0.6661, 0.0119], ["C", 0.3334, 0.9999, 0.0142], ["C", 0.1641, 0.1631, 0.0137], ["C", 0.3283, 0.4932, 0.0132], ["C", 0.4981, 0.8293, 0.0127], ["C", 0.4991, 0.3341, 0.0147], ["C", 0.6649, 0.666, 0.0134], ["C", 0.8332, 0.9982, 0.0137], ["C", 0.6614, 0.1624, 0.0133], ["C", 0.8301, 0.4976, 0.0138], ["C", 0.9984, 0.8304, 0.0146], ["C", 0.9902, 0.3286, 0.0137], ["Si", 0.1657, 0.6666, 0.0545], ["Si", 0.3337, 0.0, 0.0554], ["Si", 0.1664, 0.166, 0.0553], ["Si", 0.3327, 0.4986, 0.0549], ["Si", 0.4996, 0.8325, 0.0548], ["Si", 0.5, 0.3339, 0.0555], ["Si", 0.666, 0.6663, 0.055], ["Si", 0.8336, 0.9999, 0.0554], ["Si", 0.6658, 0.166, 0.0551], ["Si", 0.8329, 0.4995, 0.055], ["Si", 0.9998, 0.8325, 0.0556], ["Si", 0.9975, 0.3323, 0.0552], ["C", 0.1667, 0.5, 0.069], ["C", 0.3333, 0.8333, 0.069], ["C", 0.1667, 1.0, 0.069], ["C", 0.3333, 0.3333, 0.069], ["C", 0.5, 0.6667, 0.069], ["C", 0.5, 0.1667, 0.069], ["C", 0.6667, 0.5, 0.069], ["C", 0.8333, 0.8333, 0.069], ["C", 0.6667, 1.0, 0.069], ["C", 0.8333, 0.3333, 0.069], ["C", 0.0, 0.6667, 0.069], ["C", 0.0, 0.1667, 0.069], ["Si", 0.1667, 0.5, 0.1106], ["Si", 0.3333, 0.8333, 0.1106], ["Si", 0.1667, 1.0, 0.1106], ["Si", 0.3333, 0.3333, 0.1106], ["Si", 0.5, 0.6667, 0.1106], ["Si", 0.5, 0.1667, 0.1106], ["Si", 0.6667, 0.5, 0.1106], ["Si", 0.8333, 0.8333, 0.1106], ["Si", 0.6667, 1.0, 0.1106], ["Si", 0.8333, 0.3333, 0.1106], ["Si", 0.0, 0.6667, 0.1106], ["Si", 0.0, 0.1667, 0.1106], ["C", 0.1667, 0.6667, 0.1245], ["C", 0.3333, 0.0, 0.1245], ["C", 0.1667, 0.1667, 0.1245], ["C", 0.3333, 0.5, 0.1245], ["C", 0.5, 0.8333, 0.1245], ["C", 0.5, 0.3333, 0.1245], ["C", 0.6667, 0.6667, 0.1245], ["C", 0.8333, 0.0, 0.1245], ["C", 0.6667, 0.1667, 0.1245], ["C", 0.8333, 0.5, 0.1245], ["C", 0.0, 0.8333, 0.1245], ["C", 0.0, 0.3333, 0.1245], ["Si", 0.1667, 0.6667, 0.166], ["Si", 0.3333, 0.0, 0.166], ["Si", 0.1667, 0.1667, 0.166], ["Si", 0.3333, 0.5, 0.166], ["Si", 0.5, 0.8333, 0.166], ["Si", 0.5, 0.3333, 0.166], ["Si", 0.6667, 0.6667, 0.166], ["Si", 0.8333, 0.0, 0.166], ["Si", 0.6667, 0.1667, 0.166], ["Si", 0.8333, 0.5, 0.166], ["Si", 0.0, 0.8333, 0.166], ["Si", 0.0, 0.3333, 0.166], ["C", 1.0, 0.5, 0.1797], ["C", 0.1667, 0.8333, 0.1797], ["C", 0.0, 0.0, 0.1797], ["C", 0.1667, 0.3333, 0.1797], ["C", 0.3333, 0.6667, 0.1797], ["C", 0.3333, 0.1667, 0.1797], ["C", 0.5, 0.5, 0.1797], ["C", 0.6667, 0.8333, 0.1797], ["C", 0.5, 1.0, 0.1797], ["C", 0.6667, 0.3333, 0.1797], ["C", 0.8333, 0.6667, 0.1797], ["C", 0.8333, 0.1667, 0.1797], ["Si", 1.0, 0.5, 0.2213], ["Si", 0.1667, 0.8333, 0.2213], ["Si", 0.0, 0.0, 0.2213], ["Si", 0.1667, 0.3333, 0.2213], ["Si", 0.3333, 0.6667, 0.2213], ["Si", 0.3333, 0.1667, 0.2213], ["Si", 0.5, 0.5, 0.2213], ["Si", 0.6667, 0.8333, 0.2213], ["Si", 0.5, 1.0, 0.2213], ["Si", 0.6667, 0.3333, 0.2213], ["Si", 0.8333, 0.6667, 0.2213], ["Si", 0.8333, 0.1667, 0.2213], ["C", 0.1667, 0.6667, 0.2351], ["C", 0.3333, 0.0, 0.2351], ["C", 0.1667, 0.1667, 0.2351], ["C", 0.3333, 0.5, 0.2351], ["C", 0.5, 0.8333, 0.2351], ["C", 0.5, 0.3333, 0.2351], ["C", 0.6667, 0.6667, 0.2351], ["C", 0.8333, 0.0, 0.2351], ["C", 0.6667, 0.1667, 0.2351], ["C", 0.8333, 0.5, 0.2351], ["C", 0.0, 0.8333, 0.2351], ["C", 0.0, 0.3333, 0.2351], ["H", 0.1667, 0.6667, 0.2587], ["H", 0.3333, 0.0, 0.2587], ["H", 0.1667, 0.1667, 0.2587], ["H", 0.3333, 0.5, 0.2587], ["H", 0.5, 0.8333, 0.2587], ["H", 0.5, 0.3333, 0.2587], ["H", 0.6667, 0.6667, 0.2587], ["H", 0.8333, 0.0, 0.2587], ["H", 0.6667, 0.1667, 0.2587], ["H", 0.8333, 0.5, 0.2587], ["H", 0.0, 0.8333, 0.2587], ["H", 0.0, 0.3333, 0.2587], ["O", 0.1253, 0.3091, 0.9655], ["O", 0.1593, 0.9115, 0.866], ["Y", 0.6958, 0.5125, 0.9351], ["Si", 0.9813, 0.0168, 0.6744], ["O", 0.203, 0.1308, 0.791], ["O", 0.198, 0.6942, 0.8953], ["Y", 0.9227, 0.4117, 0.7488], ["Y", 0.0225, 0.3241, 0.6691], ["Y", 0.4649, 0.9905, 0.8351], ["Si", 0.5263, 0.1244, 0.762], ["Si", 0.1817, 0.8389, 0.8958], ["O", 0.1953, 0.5224, 0.8192], ["Y", 0.2866, 0.7664, 0.7387], ["O", 0.6441, 0.8704, 0.7506], ["O", 0.1566, 0.3583, 0.9071], ["O", 0.6878, 0.8508, 0.9634], ["O", 0.6504, 0.327, 0.9646], ["O", 0.373, 0.7265, 0.783], ["O", 0.4243, 0.5914, 0.8654], ["O", 0.8793, 0.0703, 0.9168], ["O", 0.1856, 0.2863, 0.8525], ["Y", 0.3036, 0.3346, 0.9387], ["O", 0.9263, 0.6642, 0.8531], ["O", 0.9471, 0.0518, 0.8057], ["Si", 0.7135, 0.3853, 0.6751], ["Si", 0.2729, 0.4556, 0.7295], ["Si", 0.5709, 0.7046, 0.7407], ["O", 0.2579, 0.7892, 0.8264], ["O", 0.8073, 0.529, 0.7488], ["O", 0.9868, 0.919, 0.76], ["O", 0.9401, 0.8555, 0.6862], ["O", 0.3432, 0.1603, 0.6375], ["O", 0.3442, 0.177, 0.9651], ["Y", 0.6799, 0.0833, 0.6776], ["Y", 0.6557, 0.791, 0.8704], ["Si", 0.4823, 0.8216, 0.6499], ["O", 0.5131, 0.5083, 0.6405], ["O", 0.3436, 0.6815, 0.637], ["O", 0.6635, 0.6711, 0.716], ["Y", 0.6975, 0.6879, 0.6674], ["O", 0.5648, 0.0697, 0.7923], ["Si", 0.7553, 0.5729, 0.8606], ["O", 0.3431, 0.9588, 0.9076], ["O", 0.6339, 0.8235, 0.6373], ["O", 0.929, 0.3486, 0.8756], ["O", 0.0471, 0.818, 0.9169], ["O", 0.5091, 0.9798, 0.6373], ["O", 0.8474, 0.6843, 0.6362], ["Y", 0.3896, 0.7998, 0.9316], ["O", 0.9062, 0.258, 0.7809], ["O", 0.4691, 0.2404, 0.7731], ["O", 0.399, 0.637, 0.7284], ["Y", 0.0532, 0.1226, 0.8852], ["O", 0.3992, 0.9939, 0.7442], ["O", 0.6513, 0.5988, 0.8384], ["O", 0.1703, 0.0888, 0.9212], ["O", 0.1241, 0.1626, 0.6842], ["O", 0.7956, 0.554, 0.6845], ["Y", 0.9155, 0.7428, 0.7308], ["O", 0.8342, 0.6667, 0.9647], ["Si", 0.0053, 0.8384, 0.8482], ["O", 0.2193, 0.4066, 0.7623], ["O", 0.7976, 0.1297, 0.9624], ["O", 0.1882, 0.3459, 0.6385], ["Y", 0.349, 0.3037, 0.6689], ["Y", 0.1778, 0.4985, 0.8689], ["Si", 0.2207, 0.6694, 0.8012], ["O", 0.0403, 0.8681, 0.8139], ["O", 0.5616, 0.5957, 0.7668], ["O", 0.6135, 0.8945, 0.9144], ["Y", 0.5831, 0.4181, 0.7372], ["Y", 0.4966, 0.1625, 0.9321], ["O", 0.8312, 0.1753, 0.6387], ["O", 0.4891, 0.9881, 0.9628], ["O", 0.7295, 0.3018, 0.9125], ["O", 0.5068, 0.848, 0.6841], ["Si", 0.0399, 0.9845, 0.7915], ["O", 0.3891, 0.3849, 0.8103], ["O", 0.6672, 0.2315, 0.7431], ["O", 0.9084, 0.9042, 0.8619], ["O", 0.6078, 0.8628, 0.8284], ["O", 0.4084, 0.1704, 0.8312], ["O", 0.4665, 0.3342, 0.9076], ["O", 0.8133, 0.3193, 0.6885], ["O", 0.1326, 0.4407, 0.7112], ["Y", 0.7443, 0.0214, 0.7872], ["O", 0.1764, 0.874, 0.9641], ["O", 0.556, 0.3148, 0.6909], ["O", 0.0131, 0.5043, 0.6402], ["O", 0.9972, 0.9763, 0.9644], ["Si", 0.3709, 0.2297, 0.802], ["O", 0.7056, 0.4019, 0.8611], ["Y", 0.1132, 0.2969, 0.8018], ["Y", 0.96, 0.3232, 0.9324], ["Si", 0.7551, 0.2903, 0.8771], ["O", 0.9821, 0.0005, 0.6385], ["O", 0.6463, 0.1318, 0.8642], ["Si", 0.745, 0.9827, 0.9395], ["O", 0.6823, 0.3416, 0.6402], ["O", 0.0942, 0.7179, 0.713], ["O", 0.3686, 0.3913, 0.7155], ["O", 0.5058, 0.4957, 0.963], ["O", 0.8532, 0.0486, 0.6856], ["O", 0.1057, 0.6301, 0.774], ["O", 0.7183, 0.6245, 0.8917], ["Si", 0.0998, 0.944, 0.9429], ["Y", 0.4772, 0.6271, 0.8089], ["O", 0.981, 0.4819, 0.9628], ["Y", 0.0292, 0.6964, 0.6663], ["Y", 0.4306, 0.3798, 0.8612], ["O", 0.3273, 0.6454, 0.9638], ["O", 0.1787, 0.8414, 0.6369]]}, "definitions": "The barrier for holes is the channel's valence edge less the insulator's, and that for electrons is the insulator's conduction edge less the channel's. By our own rule, the glass's valence edge passes over one filled level for every 20 anions, which in oxides usually puts it 0.2 to 0.7 eV under the highest, and with nitrogen can put it further. Its conduction edge passes over up to as many empty levels that are spread over fewer than ten atoms.", "run_times": ["r²SCAN and HSE06 on the channel's crystal (8 atoms): 8 s on 16 vCPUs (Intel Xeon).", "melt, quench and vibrations of the glass with PET-MAD, 6 runs (108 atoms): 786 to 2,354 s each on 4 vCPUs (AMD EPYC, Intel Xeon).", "r²SCAN relaxation of the glass in the DFT code, 6 runs (108 atoms): 112 to 362 s each on 16 vCPUs (AMD EPYC, Intel Xeon).", "levels of the glass in the DFT code, once with HSE06 and twice with dielectric-dependent PBE0, 6 runs (108 atoms): 221 to 355 s each on 16 vCPUs (AMD EPYC, Intel Xeon).", "melt and quench of the insulator on the channel with PET-MAD, 10 runs (280 atoms): 1,145 to 2,139 s each on 16 vCPUs (AMD EPYC, Intel Xeon).", "r²SCAN relaxation of the stack in the DFT code, 10 runs (376 atoms): 181 to 586 s each on 16 vCPUs (AMD EPYC, Intel Xeon)."]}